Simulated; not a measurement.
{"formula": "KAl2Br7", "space_group": "P2_1/c", "property": "orbital make-up of the electronic states", "method": {"name": "r²SCAN+rVV10, with Löwdin's projections of the states", "program": "our DFT code", "known_error": "In our tests on 61 crystals, our DFT code and VASP agreed within 0.05 eV on a centre and 1 point on a share nine times in ten, but another choice of orbitals often changes a share by 10 to 60% of itself, and typically moves a centre by 0.1 eV, or by 0.3 for an early metal's d and 0.7 for a metal's p."}, "notes": ["Our DFT code projects the states on free atoms' orbitals, made orthogonal by Löwdin's method, and our own script averages over energy, so counts and shares are approximate.", "A shell's centre is the mean energy of the middle 80% of its filled states, over all its element's atoms, and its marks are the means around their 10% and 90% points. Its count includes its share of the bonds, so a formally empty shell has one too.", "Energies are from the valence-band top, and states are counted down to −17 eV. A shell may have gaps between its marks, so its centre is a mean and needn't be a level. Weight in a distant band can pull a mark far out, and the centre too.", "The shares of the highest filled and the lowest empty state are means over any states that are degenerate with them. Those within 0.3 eV can differ, since a flatter band nearby can outweigh that state.", "These states are calculated without spin–orbit coupling, which would split Br 4p.", "The remaining notes are on the crystal's structure and ground state.", "The gap of a halide in r²SCAN+rVV10 is typically 25 to 35% too narrow, by our tests."], "caution": "Some of these results are doubtful; see the notes after them.", "values": {"filled_shells": {"K 3p": {"electrons_per_atom": 6.0, "centre_eV": -11.93, "lower_mark_eV": -12.0, "upper_mark_eV": -11.9}, "Al 3p": {"electrons_per_atom": 1.5, "centre_eV": null, "lower_mark_eV": null, "upper_mark_eV": -1.7}, "Br 4p": {"electrons_per_atom": 5.4, "centre_eV": -1.41, "lower_mark_eV": -3.4, "upper_mark_eV": -0.3}}, "shares_within_0.3_eV_of_the_valence_band_top_percent": {"Br 4p": 99, "Al 3p": 1, "the rest": 1}, "shares_within_0.3_eV_of_the_conduction_band_bottom_percent": {"Br 4p": 18, "Al 3p": 4, "the rest": 77}, "shares_of_the_highest_filled_state_percent": {"Br 4p": 99, "the rest": 1}, "shares_of_the_lowest_empty_state_percent": {"Br 4p": 15, "Al 3p": 3, "the rest": 82}}, "structure": {"cell": {"a": 10.467, "b": 10.592, "c": 14.295, "beta": 123.27}, "sites": [["K", "4e", 0.1076, 0.1097, 0.3768], ["Al", "4e", 0.172, 0.7135, 0.4562], ["Al", "4e", 0.3951, 0.2083, 0.7938], ["Br", "4e", 0.0337, 0.0811, 0.1225], ["Br", "4e", 0.158, 0.6267, 0.0588], ["Br", "4e", 0.2138, 0.7114, 0.8257], ["Br", "4e", 0.2054, 0.0992, 0.7937], ["Br", "4e", 0.3764, 0.2194, 0.6276], ["Br", "4e", 0.38, 0.5769, 0.5873], ["Br", "4e", 0.4371, 0.1023, 0.3812]], "relaxed_in": "r²SCAN+rVV10", "starting_structure": "a measured one from the Crystallography Open Database"}, "ground_state": {"method": "r²SCAN+rVV10", "program": "our DFT code", "energy_above_hull_meV_per_atom": 11, "magnetic_order": "none"}, "notes_on_the_results": {"notes": ["Part of Al 3p lies far down, among the s bands, which pull its lower mark down to −13.9 eV, and can pull its centre too, which comes out at −6.32 eV, so neither is given as a value.", "The highest energy at which K 3p holds most of the states is −11.84 eV, and the next band begins 6.85 eV above that.", "The rest of the states lies in shells that aren't named, such as most elements' outer s, or in no orbital, as between the atoms. At the conduction-band bottom it is so large that the named shells are a poor description. Most metals' empty p shells aren't projected on, so their neighbours' counts and shares take in part of that weight."]}, "run_times": {"this_property": ["Our DFT code, r²SCAN+rVV10 single point with density of states (40 atoms, 3×3×3 k-mesh, 180-point k-mesh for the density of states): 3.3 min on 16 vCPUs (AMD EPYC)."]}}